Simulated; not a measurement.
{"step": "Ti(N(CH3)2)2(Cp)* → Ti(N(CH3)2)2* + (Cp)*", "abbreviations": {"Cp": "cyclopentadienyl, C5H5"}, "face": "C54-TiSi₂(131)", "about": "Part of a network of reactions for the thermal atomic layer deposition of TiSi2 on itself. The slab was cut from the crystal at rev-vdW-DF2's lattice (a = 4.805, b = 8.267, c = 8.541 Å), and is 7.5 Å thick, with its lowest 50% of atoms held and Si and Ti outermost. In rev-vdW-DF2 its surface energy is 10% above that of the lowest face that was tried, (111), at chemical potentials midway between those of the film's equilibria with its two neighbouring solids. In rev-vdW-DF2's tests of this slab with Cl, CO and an adatom, a finer k-mesh than the energies' moved an energy of adsorption by up to 0.01 eV (0.8%), a wider cell (where the site was the same) by 0.008 eV (0.5%), and more held layers by 0.01 eV (0.7%), where the percentages are of those energies' mean size. By rev-vdW-DF2's static energies this ending would take up more Si even at the film's Si-poor limit, so a lone fragment here binds to a face that would probably be partly covered. The film is taken to be this form of the crystal, though it may grow in another, or be amorphous.", "method": "Plane-wave PAW DFT in our DFT code. rev-vdW-DF2 made the structures and vibrations, from starts that learned potentials proposed, and r²SCAN+rVV10, optB88-vdW and RPBE are single points on those structures. optB88-vdW is close kin to rev-vdW-DF2, so their agreement shows little, and RPBE has no dispersion, so it binds large fragments too weakly. A star marks what is adsorbed. Each fragment is alone in its cell on a clean face, where a film that grows is crowded and rough. Energies are electronic, with no zero-point energy unless they say so. The slab is Ti40Si80, with its lowest 60 atoms held, in a cell of 1.84 nm² by 25 Å, with a dipole correction. Its k-mesh is 2×2 shifted for structures and 3×3 for energies, which are extrapolated from a Gaussian smearing of 0.2 eV. Each energy had a search for lower electronic states. rev-vdW-DF2's also tested for a magnet, and the other methods have spin only where it found one. Wavenumbers are with the slab held still, so by the reduced mass the stretch of a bond to one of its atoms is too low, by up to about half where that atom is much the lighter. Reactants and products are each at their lowest found, and apart, from runs that aren't among those timed here. Atoms count as bonded within 1.22 times the sum of their covalent radii plus 0.1 Å, and hollows of different stacking aren't told apart.", "search": "The learned potential PET-MAD began 32 scans, and refined the lowest, which it also tried at 24 other places. Another learned potential climbed from 32 copies of the lowest tops. DFT tried 2 of the lowest paths, and a lower one may exist. Moves between sites and conformers are taken to be faster than the step. One calculator jumped between all these structures, which is the likely cause of any warning on its trajectory's energy.", "known_errors": ["Against 15 barriers of small molecules on Ru, Rh, Ir and NiAl, derived from measurements (three are those of functionals that match molecular beams, one of them RPBE), the mean absolute error was 0.41 eV (46% of the mean size) in rev-vdW-DF2, 0.50 (55%) in r²SCAN+rVV10, 0.35 (39%) in optB88-vdW and 0.16 (18%) in RPBE. On average rev-vdW-DF2 put the 7 from the gas 0.56 eV (77%) too low, the 5 splittings on the surface 0.29 eV (31%) too low and the 3 recombinations 0.28 eV (22%) too high. In rev-vdW-DF2, 29 differences between them of over 0.2 eV (0.87 on average) were 58% off, and 86% had the right sign. So rev-vdW-DF2 missed our pass mark (0.2 eV and 25%, with differences under 50% off and 85% right in sign). RPBE met it. Trends between faces are barely tested. No measured case had a halogen, a precursor or a large ligand, or was on Mo or a silicide.", "In all 26 whole reactions that were checked against tabulated enthalpies (of metal halides, carbonyls and RuO₄), all four methods put the way from the gaseous precursor to the film too far uphill, by a mean 1.6 to 1.9 eV a molecule (47% to 57% of the mean size). Their spread doesn't show this error, and how it's shared among the steps is unknown.", "A random 162 steps were searched again on PET-MAD alone, about three times as hard and from another seed. In rev-vdW-DF2 its top was over 0.1 eV lower (about 14% of a typical barrier) in 24, and that much higher in 11. Only 10 of the lower ones were converged saddles that lead to the products, and those were at most 0.5 eV lower.", "As a test of the program alone, VASP made r²SCAN+rVV10 single points on the same structures for 1099 steps of smaller fragments without spin. Its barriers differed from our DFT code's by a mean 0.004 eV (0.6% of their mean size), and by at most 0.03."], "outcome": "The top is a saddle that was converged on DFT's forces, with a negative curvature along its mode. DFT relaxations from its two sides gave the structures before and after it. Those could stop at 0.05 eV/Å, so either may be a shelf and no true minimum.", "top_above_the_reactants_eV": {"r²SCAN+rVV10": 2.05, "optB88-vdW": 2.01, "RPBE": 2.11}, "reaction_energy_eV": {"rev-vdW-DF2": -0.74, "r²SCAN+rVV10": -0.67, "optB88-vdW": -0.68, "RPBE": -0.89, "range": "0.22 eV, 30% of their mean size (0.07 eV without RPBE)", "signs": "agree"}, "rates": {"about": "By transition-state theory, at kT/h over the highest in free energy of the top and the two sides, with no tunnelling, diffusion or count of equivalent paths. Where two fragments meet, a constant is per site, and is to be multiplied by both coverages. The adsorbate's atoms vibrate harmonically on a rigid slab, with imaginary modes and those under 50 cm⁻¹ raised to that, which understates the entropy of what is loosely bound.", "°C": [200, 300, 400], "forward": {"rev-vdW-DF2_zero_point_change_to_the_top_eV": -0.17, "rev-vdW-DF2_prefactor_over_the_top_at_300_°C_per_s": "1.9e+13", "log10_rate_constant_per_s": {"rev-vdW-DF2": [-5.4, -2.1, 0.3], "r²SCAN+rVV10": [-6.9, -3.3, -0.8], "optB88-vdW": [-6.5, -3.0, -0.5], "RPBE": [-7.5, -3.8, -1.2], "range": [2.1, 1.7, 1.5], "range_without_RPBE": [1.5, 1.2, 1.1]}}, "backward": {"rev-vdW-DF2_zero_point_change_to_the_top_eV": -0.08, "rev-vdW-DF2_prefactor_over_the_top_at_300_°C_per_s": "8.6e+11", "log10_rate_constant_per_s": {"rev-vdW-DF2": [-15.4, -10.6, -7.3], "r²SCAN+rVV10": [-16.2, -11.3, -7.8], "optB88-vdW": [-15.9, -11.0, -7.6], "RPBE": [-19.1, -13.7, -9.9], "range": [3.7, 3.1, 2.6], "range_without_RPBE": [0.8, 0.7, 0.5]}}}, "in_rev-vdW-DF2": {"apart": {"Ti(N(CH3)2)2(Cp)*": "Ti to 3 Si and 2 Ti; N to 1 Ti (×2); C to 1 Ti; H to 1 Ti", "Ti(N(CH3)2)2*": "Ti to 3 Si and 2 Ti; N to 1 Ti (×2)", "(Cp)*": "C to 1 Ti (×5)"}, "along_the_path": {"before": {"eV_against_the_top_on_the_structures_mesh": -1.05, "parting_Ti1–C24_Å": 2.31, "bonded": "Ti to 2 Si and 3 Ti; N to 1 Ti (×2); C to 1 Ti; C to 1 Si (×2)"}, "top": {"eV_against_the_top_on_the_structures_mesh": 0.0, "parting_Ti1–C24_Å": 2.97, "bonded": "Ti to 3 Si and 2 Ti; N to 1 Ti (×2); C to 1 Ti (×2); C to 1 Si (×2)"}, "after": {"eV_against_the_top_on_the_structures_mesh": -0.69, "parting_Ti1–C24_Å": 5.98, "bonded": "Ti to 3 Si and 2 Ti; N to 1 Ti (×2); C to 1 Si"}}, "at_the_top": {"bonds_to_the_slab_Å": {"Ti1–Si(s)": [2.44, 2.73, 3.0], "Ti1–Ti(s)": [2.81, 2.92], "N6–Ti(s)": [2.2], "N15–Ti(s)": [2.16], "C16–Ti(s)": [2.6], "C20–Si(s)": [1.96], "C22–Si(s)": [2.05], "C28–Ti(s)": [2.67]}, "own_bonds_Å": {"Ti1–N6": 2.09, "C2–N6": 1.47, "Ti1–C7": 2.62, "N6–C7": 1.47, "Ti1–N15": 2.1, "C11–N15": 1.47, "N15–C16": 1.46, "C20–C22": 1.54, "C22–C24": 1.48, "C24–C26": 1.39, "C20–C28": 1.5, "C26–C28": 1.41}, "bader_charge_e": -1.11, "bader_charges_e": {"Ti1": 1.39, "C2": 0.28, "N6": -1.19, "C7": 0.28, "C11": 0.28, "N15": -1.2, "C16": 0.28, "C20": -0.54, "C22": -0.44, "C24": -0.14, "C26": -0.07, "C28": -0.19}, "work_function_eV": {"clean": 4.37, "with_it": 3.51}, "d_band_centre_of_the_bonded_atoms_when_clean_eV": 1.05, "largest_move_of_a_slab_atom_Å": 0.24, "wavenumbers_cm-1": "37i 77 81 95 112 120 126 144 148 157 168 180 202 211 217 241 248 251 265 276 301 304 310 324 340 479 487 540 591 603 707 758 784 858 871 878 883 907 955 973 1008 1039 1042 1051 1053 1057 1072 1075 1094 1105 1117 1152 1197 1200 1215 1275 1365 1371 1374 1391 1393 1407 1411 1412 1417 1425 1431 1446 1467 1477 2713 2818 2848 2859 2873 2880 2883 2898 2910 2931 2932 2938 2955 3021 3063 3094 3207"}}, "notes": ["Whatever has over nine atoms other than H is in a wider cell than the rest. Each energy is taken against its own cell's clean slab."], "run_times": ["a search for a fragment's poses with the learned potential PET-MAD (149 atoms): 1,639 s on 16 vCPUs (AMD EPYC).", "a search for a step's saddles with the learned potential PET-MAD (149 atoms): 4,662 s on 16 vCPUs (AMD EPYC).", "rev-vdW-DF2 search for a saddle and its ends in our DFT code, with the learned potential PET-MAD choosing the steps, 2 runs (149 atoms): 344 to 2,257 s each on 16 vCPUs (AMD EPYC).", "rev-vdW-DF2 relaxation of a slab in our DFT code (120 atoms): 102 s on 16 vCPUs (AMD EPYC).", "rev-vdW-DF2 single point on a slab in our DFT code, with a search for lower electronic states, 3 runs (120 to 149 atoms): 82 to 667 s each on 16 vCPUs (AMD EPYC, Intel Xeon).", "r²SCAN+rVV10 single point on a slab in our DFT code, with a search for lower electronic states, 2 runs (120 to 149 atoms): 370 to 532 s each on 16 vCPUs (AMD EPYC, Intel Xeon).", "optB88-vdW single point on a slab in our DFT code, with a search for lower electronic states, 2 runs (120 to 149 atoms): 84 to 191 s each on 16 vCPUs (AMD EPYC, Intel Xeon).", "RPBE single point on a slab in our DFT code, with a search for lower electronic states, 2 runs (120 to 149 atoms): 67 to 250 s each on 16 vCPUs (AMD EPYC, Intel Xeon).", "searches for saddles and their ends with a learned potential, and not DFT (149 atoms): 33 s on one shared H100.", "rev-vdW-DF2 force constants of an adsorbate by finite differences in our DFT code, 5 runs (149 atoms): 810 to 1,347 s each on 16 vCPUs (AMD EPYC)."]}